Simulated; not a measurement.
{"formula": "PtAu3Zn8", "space_group": "Fmmm", "property": "relaxed structure and formation energy", "method": {"name": "r²SCAN", "program": "dft", "known_error": "On alloys and other crystals with few anions or none in our tests, it missed measured formation enthalpies by 0.05 eV per atom and volumes by 1.5% on average. Its competing phases and elements may have used any of our builds. Put on one zero, their energies agreed within 0.13 meV per atom in nine of ten, but about one magnetic run in fifty ended in another state."}, "notes": ["A learned potential took the relaxation's first steps, and DFT finished it. No distortion of lower symmetry was looked for, except any that an order of spins or orbitals brings, so the crystal may be unstable against one.", "The values with spin–orbit coupling rest on a further run, with no atom moved. All the others leave it out.", "The hull is built from a list of measured and predicted phases of these elements, in the same method. Most of those were relaxed by a learned potential and then loosely by DFT, which in a few left the potential's cell as it was.", "In our tests the cohesive energies of 22 transition metals missed by 0.4 eV per atom on average, and a compound carries its elements' errors in proportion.", "The states at the Fermi level are averaged over about 0.1 eV.", "A label such as Au1 counts that element's sites, in the structure's order.", "The formation energy is relative to fcc Pt, fcc Au and hcp Zn.", "Our list of phases has no other structure of this formula, so none was compared."], "structure": {"cell": {"a": 7.026, "b": 8.746, "c": 13.445}, "sites": [["Pt", "4a", 0, 0, 0], ["Au", "4b", 0, 0, 0.5], ["Au", "8f", 0.25, 0.25, 0.25], ["Zn", "16m", 0, 0.2459, 0.1027], ["Zn", "16n", 0.2437, 0, 0.1427]], "relaxed_in": "r²SCAN", "before_relaxation": {"source": "a calculated one from the Alexandria database", "space_group": "Fmmm", "cell": {"a": 7.904, "b": 9.012, "c": 12.5}, "sites": [["Pt", "4a", 0, 0, 0], ["Au", "4b", 0, 0, 0.5], ["Au", "8f", 0.25, 0.25, 0.25], ["Zn", "16m", 0, 0.2446, 0.1081], ["Zn", "16n", 0.2426, 0, 0.1373]]}}, "values": {"formation_energy_eV_per_atom": -0.235, "energy_above_hull_meV_per_atom": 49, "cohesive_energy_eV_per_atom": 2.55, "band_gap_eV": 0.0, "states_at_fermi_level_per_eV_per_atom": 0.32, "unenhanced_sommerfeld_coefficient_mJ_per_K2_per_mol_of_atoms": 0.76, "density_g_per_cm3": 10.52, "volume_Å3_per_atom": 17.21, "magnetic_order": "none", "formation_energy_with_spin_orbit_eV_per_atom": -0.238, "band_gap_with_spin_orbit_eV": 0.0, "states_at_fermi_level_with_spin_orbit_per_eV_per_atom": 0.33, "dimensions_of_bonding": 3, "is_polar": false, "nearest_neighbours_Å": {"Pt–Zn": 2.56, "Au–Zn": 2.62}, "neighbours": {"Pt": "8 Zn (4 at 2.56 and 4 at 2.57 Å)", "Au1": "8 Zn (4 at 2.62 and 4 at 2.63 Å)", "Au2": "8 Zn (4 at 2.62 and 4 at 2.65 Å)", "Zn1": "1 Pt at 2.56 Å, 3 Au (1 at 2.62 and 2 at 2.65 Å) and 5 Zn (1 at 2.76, 2 at 2.80 and 2 at 2.91 Å)", "Zn2": "1 Pt at 2.57 Å, 3 Au (2 at 2.62 and 1 at 2.63 Å) and 5 Zn (2 at 2.80, 1 at 2.89 and 2 at 2.91 Å)"}, "shortest_distances_of_other_pairs_Å": {"Pt–Au": 3.51, "Au–Au": 3.51}, "lowest_mixture_of_other_formulas": [{"formula": "Au2Zn3", "space_group": "Cmcm", "share_of_atoms": 0.556, "formation_energy_eV_per_atom": -0.211, "structure_is_from": "Alexandria"}, {"formula": "PtZn3", "space_group": "I4/mmm", "share_of_atoms": 0.333, "formation_energy_eV_per_atom": -0.441, "structure_is_from": "the Materials Project"}, {"formula": "AuZn3", "space_group": "Pm-3n", "share_of_atoms": 0.111, "formation_energy_eV_per_atom": -0.18, "structure_is_from": "the Materials Project"}], "energy_above_that_mixture_meV_per_atom": 49}, "notes_on_the_results": {"notes": ["No lower state came from starting with parallel spins."]}, "run_times": {"relaxation_and_ground_state": ["The learned potential PET-MAD, first guess at the structure, which DFT may not use (12 atoms): 18 s on 4 vCPUs (AMD EPYC).", "r²SCAN single point, 4 runs (12 atoms): from 8 s (189 k-points, light settings) to 39 s (189 k-points, spin-polarised, light settings) on 4 vCPUs, summing to 95 s.", "r²SCAN single point (12 atoms, 432 k-points): 8 s on 16 vCPUs (AMD EPYC).", "r²SCAN relaxation, 3 runs (12 atoms): from 5 s (189 k-points, 2 steps) to 20 s (189 k-points, 9 steps) on 16 vCPUs, summing to 37 s.", "r²SCAN single point with band energies (12 atoms, 245 k-points, bands at 177 k-points): 13 s on 16 vCPUs (Intel Xeon).", "r²SCAN single point with density of states (12 atoms, 5×5×5 k-mesh, 10×10×10 k-mesh for the density of states): 13 s on 16 vCPUs (AMD EPYC).", "r²SCAN+SOC single point with density of states (12 atoms, 5×5×5 k-mesh, 10×10×10 k-mesh for the density of states): 22 s on 16 vCPUs (AMD EPYC).", "Together these used 32 vCPU-minutes."]}}